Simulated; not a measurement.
{"formula": "YB2", "space_group": "P6/mmm", "property": "a structure, formation energy and energy above competing phases from up to four learned potentials", "method": {"name": "a look by learned potentials, starting from the crystal as relaxed in r²SCAN", "program": "UPET 0.3.1; MACE 0.3.16; ASE 3.30", "run_in": "the learned potential PET-MAD", "as_run": ["Learned potentials relaxed the crystal again, with its symmetry kept, so the structure and all values here come from their relaxations and not from DFT's. They give no moments and no gap. This is PET-MAD's structure."], "in_general": "Up to four learned potentials, and not DFT, relax the crystal, its elements and its likeliest competing phases: PET-MAD 1.6 and PET-OMATPES, which learned r²SCAN, and PET-OMat and MACE-MPA-0, which learned PBE. The first that suits it gives the values. None has dispersion or tells magnetic orders apart. For nine in ten dense, nonmagnetic crystals, volume was within 1% of r²SCAN's, and energy above competing phases within 25 meV per atom. ASE relaxes each structure, and our own scripts compare their energies. A gas is taken as a solid, with a fixed correction to r²SCAN's gas in the potentials that learned that functional."}, "notes": ["potential | learned from | space group | volume (Å³ per atom) | formation energy (eV per atom) | height above the lowest mixture (meV per atom)", "Fixed settings of the potentials' relaxations of a crystal and its competing phases, unless a run says otherwise: BFGS moves the atoms and the cell together, in steps of up to 0.15 Å, until the forces are under 0.003 eV/Å or ten energies in a row lie within 0.04 meV per atom. It stops after 300 steps, or fewer in a cell of over 20 atoms, and has then settled only if its energy moved by under 2 meV per atom in the last fifth of those steps."], "values": {"volume_in_a_learned_potential_at_its_own_relaxed_structure_in_Å³_per_atom": 12.24, "formation_energy_in_a_learned_potential_at_its_own_relaxed_structures_in_eV_per_atom": -0.654, "energy_above_competing_phases_in_a_learned_potential_at_its_own_relaxed_structures_in_meV_per_atom": -18}, "structure": {"cell": {"a": 3.299, "c": 3.866}, "sites": [["Y", "1a", 0, 0, 0], ["B", "2d", "1/3", "2/3", 0.5]], "relaxed_in": "r²SCAN", "starting_structure": "a measured one from the Crystallography Open Database"}, "notes_on_the_results": {"notes": ["Learned potentials relaxed the crystal again, with its symmetry kept, so the structure and all values here come from their relaxations and not from DFT's. They give no moments and no gap. This is PET-MAD's structure.", "Relaxed YB₂: space group P6/mmm, 3 atoms in the primitive cell, 12.24 Å³ per atom, 5.00 g/cm³", "{\"group\": \"P6/mmm\", \"cell\": {\"a\": 3.308, \"c\": 3.875}, \"sites\": [[\"Y\", \"1a\", 0, 0, 0], [\"B\", \"2d\", \"1/3\", \"2/3\", 0.5]]}", "Neighbours: Y has 12 B at 2.72 Å and 6 Y at 3.31 Å. B has 3 B at 1.91 Å and 6 Y at 2.72 Å.", "PET-MAD | r²SCAN | P6/mmm | 12.24 | −0.654 | −18", "PET-OMATPES | r²SCAN | P6/mmm | 12.15 | −0.641 | −12", "PET-OMat | PBE | P6/mmm | 12.09 | −0.575 | −5", "MACE-MPA-0 | PBE | P6/mmm | 11.95 | −0.576 | 4", "Each potential's energies are on its own scale. It relaxed the elements too, and the listed phases that were likeliest to compete: 3 compounds of other formulas. In PET-MAD the energy above these competing phases is −18 meV per atom, which is the height above the mixture.", "In PET-MAD, the lowest mixture is 78% Y₂B₅ (structure by analogy, space group P2_1/c) and 22% YB (from Alexandria, space group Cmcm), by atoms. In PET-OMATPES, PET-OMat and MACE-MPA-0, it is 93% Y₂B₅ (structure by analogy, space group P2_1/c) and 7% elemental Y (space group P6_3/mmc), by atoms.", "Relaxing the crystal took 2 steps in PET-MAD, 2 steps in PET-OMATPES (from PET-MAD's result), 4 steps in PET-OMat and 4 steps in MACE-MPA-0."]}, "run_times": {"this_calculation": ["The learned potentials MACE-MPA-0, PET-MAD, PET-OMat and PET-OMATPES, relaxation in each, 8 runs: from 14 s (3 atoms) to 31 s (28 atoms) on 4 vCPUs, summing to 3.1 min."]}}